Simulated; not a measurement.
{"formula": "SrMg2Ag2", "space_group": "I4/mmm", "property": "relaxed structure and formation energy", "method": {"name": "r²SCAN", "program": "dft", "known_error": "On alloys and other crystals with few anions or none in our tests, it missed measured formation enthalpies by 0.05 eV per atom and volumes by 1.5% on average. Its competing phases and elements may have used any of our builds. Put on one zero, their energies agreed within 0.13 meV per atom in nine of ten, but about one magnetic run in fifty ended in another state."}, "notes": ["A learned potential took the relaxation's first steps, and DFT finished it. No distortion of lower symmetry was looked for, except any that an order of spins or orbitals brings, so the crystal may be unstable against one.", "The hull is built from a list of measured and predicted phases of these elements, in the same method. Most of those were relaxed by a learned potential and then loosely by DFT, which in a few left the potential's cell as it was.", "In our tests the cohesive energies of 22 transition metals missed by 0.4 eV per atom on average, and a compound carries its elements' errors in proportion.", "The states at the Fermi level are averaged over about 0.1 eV.", "The formation energy is relative to fcc Sr (ferromagnetic in r²SCAN, unlike the real metal; the moments lower that metal by about 8 meV per Sr atom), hcp Mg and fcc Ag.", "Our list of phases has no other structure of this formula, so none was compared."], "structure": {"cell": {"a": 4.443, "c": 12.605}, "sites": [["Sr", "2a", 0, 0, 0], ["Mg", "4d", 0, 0.5, 0.25], ["Ag", "4e", 0, 0, 0.389]], "relaxed_in": "r²SCAN", "before_relaxation": {"source": "a calculated one from the Open Quantum Materials Database", "space_group": "I4/mmm", "cell": {"a": 4.46, "c": 12.381}, "sites": [["Sr", "2a", 0, 0, 0], ["Mg", "4d", 0, 0.5, 0.25], ["Ag", "4e", 0, 0, 0.3874]]}}, "values": {"formation_energy_eV_per_atom": -0.218, "energy_above_hull_meV_per_atom": 8, "cohesive_energy_eV_per_atom": 2.41, "band_gap_eV": 0.0, "states_at_fermi_level_per_eV_per_atom": 0.55, "unenhanced_sommerfeld_coefficient_mJ_per_K2_per_mol_of_atoms": 1.29, "density_g_per_cm3": 4.7, "volume_Å3_per_atom": 24.88, "magnetic_order": "none", "dimensions_of_bonding": 3, "is_polar": false, "nearest_neighbours_Å": {"Ag–Ag": 2.8, "Mg–Ag": 2.83, "Sr–Ag": 3.44}, "neighbours": {"Sr": "8 Ag at 3.44 Å and 8 Mg at 3.86 Å", "Mg": "4 Ag at 2.83 Å, 4 Mg at 3.14 Å and 4 Sr at 3.86 Å [distorted cuboctahedron]", "Ag": "1 Ag at 2.80 Å, 4 Mg at 2.83 Å and 4 Sr at 3.44 Å"}, "lowest_mixture_of_other_formulas": [{"formula": "SrMg4Ag2", "space_group": "P4_2/mnm", "share_of_atoms": 0.467, "formation_energy_eV_per_atom": -0.2, "structure_is_from": "Alexandria"}, {"formula": "MgAg", "space_group": "Pm-3m", "share_of_atoms": 0.267, "formation_energy_eV_per_atom": -0.211, "structure_is_from": "the Materials Project"}, {"formula": "SrAg", "space_group": "Pnma", "share_of_atoms": 0.267, "formation_energy_eV_per_atom": -0.289, "structure_is_from": "the Materials Project"}], "energy_above_that_mixture_meV_per_atom": 8}, "notes_on_the_results": {"notes": ["The relaxed crystal is itself among the listed phases, one from OQMD.", "No lower state came from starting with parallel spins."]}, "run_times": {"relaxation_and_ground_state": ["The learned potential PET-MAD, first guess at the structure, which DFT may not use (5 atoms): 10 s on 4 vCPUs (AMD EPYC).", "r²SCAN single point, 5 runs (5 atoms): from 5 s (75 k-points, spin-polarised) to 10 s (800 k-points) on 4 vCPUs (AMD EPYC), summing to 36 s.", "r²SCAN relaxation (5 atoms, 288 k-points, 4 steps): 6 s on 4 vCPUs (AMD EPYC).", "r²SCAN single point with band energies (5 atoms, 400 k-points, bands at 172 k-points): 14 s on 4 vCPUs (AMD EPYC).", "Together these used 4.4 vCPU-minutes."]}}